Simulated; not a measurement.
{"material": "amorphous SiO₂/largely crystalline HfO₂ with an oxide layer of 50% Lu and 50% Pa", "family": "dipole layers between amorphous silica and largely crystalline hafnia", "design": {"dopant": "Lu", "codopant": "Pa", "share": 50}, "added_cations_1e14_per_cm2": {"Lu": 3.63, "Pa": 3.63}, "method": "Learned potentials made this structure. NEP89 quenched the two films, and PET-MAD relaxed them, and then, with every mass set to 25 u, melted the middle of the stack at 5000 K, held it at 3200 K for 4.5 ps, cooled it to 1400 K in 9 ps and then to 100 K, and relaxed it. r²SCAN at 500 eV (PAW, Γ point, dipole correction) then relaxed it for up to 12 steps, towards 0.12 eV/Å. Atoms tagged 0 stayed where the potentials put them, and those tagged 2 moved as one body. The undoped stacks' and crystalline oxides' values were calculated beforehand in the DFT code, with the same PAW files. A threshold shift is the vacuum step of a blank, which is the same stack with a layer of HfO₂, less this stack's.", "check_against_measurements": "This method missed its check: for six elements, differences between mean shifts were 0.32 V off, where 0.25 was allowed and predicting no change gives 0.44. That supports a large change's direction, and not its size. The other quantities are unchecked. No measured shift was compared for Lu. No measured shift was compared for Pa.", "limits": "There is no silicon channel, gate metal or fixed charge, and the layer was put at the interface by hand. The potentials have no explicit long-range electrostatics. PET-MAD's energies favour large dipoles more than r²SCAN's do, so it probably exaggerates differences between layers. The slab's free faces can set its gap. The melt's height is fixed by an assumed volume for each oxide, which the added thickness mostly repeats.", "note": "This is one small glass. Its step scatters from glass to glass by 0.6 to 1.2 V, depending on the layer, so only the mean of many is a prediction. A state's shares are as the DFT code divides it among the atoms, and another division would give other shares.", "zero_of_the_shifts": "The blank only adds HfO₂ to HfO₂, which should shift nothing, yet its vacuum step lies 0.26 ± 0.05 V from that of the stack with no layer, for an unknown cause. So the zero of these shifts is unsure by about that much, and those from the blank were mostly more negative than the measured ones.", "threshold_shift_of_all_cells_V": {"mean": 0.011, "standard_error": 0.061, "cells": 128, "mean_from_the_stack_with_no_layer": 0.276}, "r2SCAN": {"vacuum_step_hafnia_less_silica_eV": -1.521, "slab_gap_eV": 2.932, "highest_filled_state_shares": {"Si": 0.02, "O": 0.89, "Hf": 0.01, "Pa": 0.04, "Lu": 0.04}, "lowest_empty_state_shares": {"Si": 0.0, "O": 0.1, "Hf": 0.01, "Pa": 0.89, "Lu": 0.0}, "threshold_shift_V": -0.411, "largest_force_left_eV_per_angstrom": 0.723, "dopants": {"Lu": {"effective_coordination_number": 4.85, "oxygen_bond_angstrom": 2.178, "share_of_its_oxygens_on_Si": 0.4, "share_of_its_oxygens_on_Hf": 0.45}, "Pa": {"effective_coordination_number": 5.11, "oxygen_bond_angstrom": 2.155, "share_of_its_oxygens_on_Si": 0.29, "share_of_its_oxygens_on_Hf": 0.52}}, "Si_O_Si_bridges": 42, "oxygens_on_one_Si": 12, "O_O_bonds": 0}, "structure_from_the_learned_potentials": {"cell_angstrom": [10.5, 10.5, 29.0], "elements": "Si O O O O Si Si O O O Si O Si O O Si Si O Si Si O O O O O O O Si O O Si O O O O O O O Si O Si Si O O Si O Si O O O O Si O O O O Si O O O Si O O Si O O Si O O Si Si Si O Hf Hf O O O O O O O O Hf O Hf O O O O O Hf O Hf O Hf O O O O O Hf Hf O O Hf Hf O O O O O Hf Hf O O O O Hf Hf O O O O Hf Hf O O O O Hf Hf O O Hf Hf O Hf Hf O O O Hf O O O Pa O O O Pa O Pa O Lu O O O O Lu Lu Pa Lu O O O O O", "tags": "000001011011011100101010101100101100001101100101011011011110000110100100221222121111112221212121122121112212111222111122122112111222222112212211111111111111111111111111", "positions_angstrom": [[2.89, 8.423, 5.604], [7.888, 6.806, 5.953], [8.286, 2.009, 6.931], [9.665, 8.575, 5.456], [4.387, 8.602, 5.029], [7.568, 4.906, 12.279], [6.776, 9.222, 8.486], [4.097, 3.106, 9.727], [7.845, 3.664, 13.259], [8.072, 8.752, 7.622], [2.163, 9.836, 13.585], [10.382, 4.941, 10.491], [1.938, 3.24, 6.672], [7.37, 0.16, 9.015], [1.656, 5.738, 12.7], [8.992, 5.491, 9.783], [1.843, 8.073, 8.146], [3.144, 2.26, 6.192], [9.033, 7.355, 11.747], [1.388, 6.0, 6.146], [6.418, 2.171, 10.309], [4.971, 0.527, 5.439], [8.812, 6.005, 12.616], [1.742, 9.541, 5.247], [7.818, 4.708, 10.62], [8.966, 5.626, 8.141], [8.874, 7.061, 10.161], [3.44, 5.675, 16.038], [0.643, 9.047, 7.604], [0.4, 2.81, 6.367], [0.043, 1.153, 10.01], [2.182, 4.626, 5.909], [5.181, 8.46, 12.184], [0.466, 3.438, 12.785], [7.006, 9.18, 5.194], [5.868, 2.868, 5.884], [1.496, 6.551, 7.678], [10.315, 5.756, 5.849], [1.109, 8.851, 11.03], [6.318, 8.464, 9.828], [8.16, 8.385, 6.028], [7.511, 0.987, 10.399], [6.072, 5.598, 12.461], [10.125, 0.452, 5.977], [8.85, 5.644, 6.517], [1.423, 2.011, 10.313], [0.329, 9.528, 6.067], [1.868, 8.127, 9.757], [4.987, 1.571, 7.943], [9.058, 1.493, 10.662], [2.252, 9.203, 12.085], [9.874, 1.693, 6.948], [0.358, 10.15, 10.446], [10.379, 9.046, 18.465], [2.157, 7.042, 5.169], [7.748, 8.247, 12.156], [6.484, 8.955, 11.395], [2.293, 4.339, 10.854], [6.904, 0.012, 11.54], [5.635, 9.435, 7.359], [4.702, 1.822, 6.35], [6.578, 3.609, 8.245], [3.113, 8.473, 7.221], [0.895, 4.669, 11.772], [10.492, 8.011, 11.852], [1.97, 3.516, 8.256], [2.458, 3.166, 9.749], [10.328, 1.296, 8.433], [8.047, 4.34, 6.053], [5.516, 2.64, 9.067], [7.188, 3.207, 6.775], [5.518, 9.542, 5.746], [3.473, 2.308, 22.143], [10.473, 0.838, 23.536], [8.698, 2.518, 18.425], [6.969, 2.308, 22.148], [5.218, 4.795, 23.913], [5.224, 7.237, 23.964], [1.898, 0.906, 19.501], [5.225, 10.045, 23.909], [2.624, 4.242, 15.911], [5.55, 3.124, 16.001], [8.582, 0.663, 15.428], [3.637, 9.598, 16.324], [8.768, 0.993, 19.978], [0.044, 5.146, 19.802], [10.47, 4.836, 21.956], [10.467, 7.559, 22.151], [10.478, 10.087, 21.952], [8.713, 6.204, 20.064], [1.726, 10.042, 23.907], [3.5, 4.777, 19.909], [3.47, 4.837, 21.958], [3.5, 10.045, 19.907], [10.471, 2.311, 22.15], [6.953, 5.036, 19.871], [1.743, 9.325, 16.887], [3.471, 7.557, 22.153], [8.719, 4.796, 23.912], [8.718, 3.684, 20.204], [6.975, 7.555, 22.145], [7.208, 9.96, 16.241], [1.578, 7.75, 18.27], [1.735, 8.92, 20.255], [1.725, 1.984, 23.96], [3.474, 0.838, 23.534], [6.986, 10.292, 19.807], [8.717, 7.24, 23.971], [3.681, 8.702, 18.363], [0.652, 2.235, 15.469], [3.452, 3.447, 18.355], [3.477, 10.082, 21.953], [6.971, 6.089, 23.54], [8.719, 3.426, 22.438], [5.255, 3.717, 20.389], [1.995, 6.166, 19.598], [3.77, 3.503, 13.135], [5.173, 8.2, 16.265], [6.97, 0.84, 23.539], [8.721, 8.675, 22.436], [8.575, 8.936, 20.256], [1.719, 4.792, 23.912], [8.725, 10.048, 23.904], [5.297, 0.295, 16.447], [8.731, 7.714, 18.554], [1.72, 8.673, 22.436], [10.396, 6.549, 18.219], [8.714, 8.638, 16.6], [10.316, 1.15, 17.907], [5.219, 1.989, 23.966], [5.22, 3.428, 22.438], [5.224, 8.674, 22.437], [1.715, 7.234, 23.966], [6.972, 10.085, 21.955], [10.466, 6.088, 23.541], [5.37, 7.404, 18.141], [6.72, 9.35, 14.433], [1.722, 3.426, 22.436], [3.468, 6.087, 23.543], [7.284, 0.997, 17.969], [8.719, 1.988, 23.965], [6.972, 4.833, 21.957], [0.041, 10.468, 19.811], [7.168, 6.318, 18.062], [6.899, 3.661, 18.368], [5.282, 9.011, 20.376], [5.22, 2.132, 17.652], [1.683, 3.735, 20.336], [3.972, 6.081, 14.513], [4.786, 5.65, 17.012], [2.219, 2.844, 14.181], [5.025, 0.879, 19.422], [1.611, 2.466, 17.759], [6.83, 8.922, 18.288], [3.776, 5.411, 12.432], [2.485, 6.759, 16.756], [0.729, 9.759, 14.277], [7.091, 6.378, 15.074], [2.597, 0.911, 13.477], [9.081, 2.554, 14.583], [10.347, 10.007, 16.147], [5.837, 7.537, 14.082], [6.915, 4.752, 16.394], [3.002, 1.243, 16.783], [8.558, 3.347, 16.432], [5.094, 6.163, 19.731], [3.371, 9.122, 14.437], [10.483, 3.763, 18.302]]}, "structure_after_r2SCAN": {"cell_angstrom": [10.5, 10.5, 29.0], "elements": "Si O O O O Si Si O O O Si O Si O O Si Si O Si Si O O O O O O O Si O O Si O O O O O O O Si O Si Si O O Si O Si O O O O Si O O O O Si O O O Si O O Si O O Si O O Si Si Si O Hf Hf O O O O O O O O Hf O Hf O O O O O Hf O Hf O Hf O O O O O Hf Hf O O Hf Hf O O O O O Hf Hf O O O O Hf Hf O O O O Hf Hf O O O O Hf Hf O O Hf Hf O Hf Hf O O O Hf O O O Pa O O O Pa O Pa O Lu O O O O Lu Lu Pa Lu O O O O O", "tags": "000001011011011100101010101100101100001101100101011011011110000110100100221222121111112221212121122121112212111222111122122112111222222112212211111111111111111111111111", "positions_angstrom": [[2.89, 8.423, 5.604], [7.888, 6.806, 5.953], [8.286, 2.009, 6.931], [9.665, 8.575, 5.456], [4.387, 8.602, 5.029], [7.9, 5.186, 12.35], [6.776, 9.222, 8.486], [4.09, 3.038, 9.726], [8.25, 3.974, 13.333], [8.072, 8.752, 7.622], [2.569, 10.464, 13.3], [10.541, 5.144, 10.444], [1.938, 3.24, 6.672], [7.371, 0.149, 9.029], [1.943, 6.372, 12.221], [9.141, 5.672, 9.767], [1.843, 8.073, 8.146], [3.144, 2.26, 6.192], [9.252, 7.614, 11.659], [1.388, 6.0, 6.146], [6.459, 2.221, 10.299], [4.971, 0.527, 5.439], [9.156, 6.275, 12.557], [1.742, 9.541, 5.247], [7.976, 4.958, 10.685], [8.966, 5.626, 8.141], [9.121, 7.271, 10.077], [4.07, 6.088, 15.919], [0.643, 9.047, 7.604], [0.4, 2.81, 6.367], [0.061, 1.236, 10.005], [2.182, 4.626, 5.909], [5.312, 8.36, 12.217], [0.892, 4.043, 12.89], [7.006, 9.18, 5.194], [5.868, 2.868, 5.884], [1.496, 6.551, 7.678], [10.315, 5.756, 5.849], [1.317, 9.027, 11.015], [6.296, 8.42, 9.797], [8.16, 8.385, 6.028], [7.498, 1.002, 10.398], [6.486, 5.938, 12.716], [10.125, 0.452, 5.977], [8.85, 5.644, 6.517], [1.326, 2.215, 10.365], [0.329, 9.528, 6.067], [1.967, 8.185, 9.754], [4.987, 1.571, 7.943], [9.059, 1.442, 10.69], [2.524, 9.479, 11.973], [9.874, 1.693, 6.948], [0.57, 10.278, 10.355], [11.003, 9.574, 18.37], [2.157, 7.042, 5.169], [7.87, 8.394, 12.021], [6.501, 8.965, 11.326], [2.432, 4.5, 10.738], [6.768, 0.041, 11.484], [5.635, 9.435, 7.359], [4.702, 1.822, 6.35], [6.578, 3.609, 8.245], [3.113, 8.473, 7.221], [1.186, 5.088, 11.631], [10.635, 8.359, 11.901], [1.97, 3.516, 8.256], [2.469, 3.241, 9.759], [10.328, 1.296, 8.433], [8.047, 4.34, 6.053], [5.514, 2.641, 9.066], [7.188, 3.207, 6.775], [5.518, 9.542, 5.746], [4.063, 2.872, 22.01], [11.062, 1.402, 23.404], [9.311, 3.026, 18.321], [7.558, 2.872, 22.015], [5.808, 5.36, 23.78], [5.813, 7.801, 23.831], [2.485, 1.452, 19.376], [5.814, 10.609, 23.776], [3.287, 4.655, 15.72], [6.256, 3.54, 15.862], [9.188, 1.173, 15.282], [4.179, 10.17, 16.142], [9.37, 1.518, 19.852], [0.615, 5.689, 19.696], [11.059, 5.4, 21.823], [11.057, 8.123, 22.018], [11.068, 10.651, 21.819], [9.289, 6.734, 19.929], [2.315, 10.606, 23.774], [4.046, 5.312, 19.776], [4.06, 5.401, 21.825], [4.128, 10.603, 19.773], [11.06, 2.875, 22.017], [7.527, 5.556, 19.712], [2.318, 9.556, 16.611], [4.061, 8.121, 22.021], [9.308, 5.36, 23.779], [9.279, 4.223, 20.079], [7.565, 8.119, 22.012], [7.828, 10.497, 16.086], [2.197, 8.261, 18.252], [2.356, 9.474, 20.128], [2.315, 2.548, 23.827], [4.063, 1.402, 23.402], [7.566, 10.793, 19.657], [9.307, 7.804, 23.838], [4.296, 9.29, 18.233], [1.386, 2.661, 15.384], [4.054, 4.013, 18.18], [4.067, 10.646, 21.82], [7.561, 6.653, 23.407], [9.309, 3.99, 22.306], [5.83, 4.287, 20.25], [2.492, 6.712, 19.672], [4.071, 4.338, 12.918], [5.567, 8.67, 16.048], [7.56, 1.404, 23.406], [9.31, 9.24, 22.303], [9.138, 9.457, 20.108], [2.308, 5.356, 23.779], [9.315, 10.612, 23.771], [5.92, 0.79, 16.314], [9.319, 8.236, 18.422], [2.31, 9.237, 22.303], [11.004, 7.083, 18.106], [9.332, 9.217, 16.507], [10.944, 1.68, 17.788], [5.808, 2.553, 23.833], [5.81, 3.992, 22.305], [5.814, 9.238, 22.304], [2.304, 7.798, 23.833], [7.561, 10.649, 21.822], [11.056, 6.652, 23.409], [5.925, 7.881, 17.872], [7.308, 9.664, 14.362], [2.311, 3.99, 22.303], [4.058, 6.651, 23.41], [7.891, 1.508, 17.834], [9.309, 2.552, 23.832], [7.562, 5.397, 21.824], [0.646, 11.004, 19.694], [7.759, 6.819, 17.933], [7.5, 4.152, 18.222], [5.876, 9.579, 20.269], [5.841, 2.629, 17.519], [2.272, 4.225, 20.184], [4.253, 6.779, 14.421], [5.613, 6.1, 16.556], [2.805, 3.318, 13.966], [5.653, 1.422, 19.296], [2.208, 2.992, 17.678], [7.358, 9.409, 18.114], [4.034, 6.362, 12.357], [3.287, 6.969, 17.059], [1.181, 10.429, 14.08], [7.953, 6.867, 15.033], [2.925, 1.512, 12.872], [9.782, 3.042, 14.465], [10.971, 10.546, 16.039], [6.47, 7.812, 14.15], [7.628, 5.186, 16.228], [3.628, 1.674, 16.819], [9.275, 3.817, 16.33], [5.59, 6.673, 19.442], [3.847, 10.026, 14.223], [11.087, 4.273, 18.21]]}, "run_times": ["melt and quench of 2 cells with the learned potential PET-MAD, 64 runs (168 atoms): 2,762 to 5,632 s each on 4 vCPUs (AMD EPYC, Intel Xeon).", "r²SCAN relaxation, 128 runs (168 atoms): 359 to 2,607 s each on 16 vCPUs (AMD EPYC, Intel Xeon).", "HSE06 single point, 4 runs (168 atoms): 468 to 1,078 s each on 16 vCPUs (AMD EPYC, Intel Xeon)."]}